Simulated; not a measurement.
{"formula": "PdSe2", "space_group": "Pa-3", "property": "the optical frequencies, with the atoms that move in each", "method": {"name": "lattice dynamics at Γ, starting from the crystal as relaxed in PBE+D3", "program": "our DFT code", "run_in": "PBE+D3", "as_run": ["Our DFT code calculated the vibrations at Γ by perturbation theory in PBE+D3, for the relaxed crystal."], "in_general": "The harmonic frequencies at the zone centre of the primitive cell are calculated in the ground state's own method and magnetic order, for a metal or an insulator. They leave out the longitudinal shift, anharmonicity and the rest of the zone, so they can't show that a crystal is stable. Against 15 or more crystals' measurements, r²SCAN's and HSE06's highest frequency was typically 2 or 3% off, more if soft. Our DFT code gives the force constants, or VASP the forces on displaced atoms, from which our own scripts take them. The scripts impose the crystal's symmetry and the acoustic sum rule, and find the modes."}, "notes": ["Our DFT code calculated the vibrations at Γ by perturbation theory in PBE+D3, for the relaxed crystal."], "structure": {"cell": {"a": 6.182}, "sites": [["Pd", "4a", 0, 0, 0], ["Se", "8c", 0.3863, 0.3863, 0.3863]], "relaxed_in": "PBE+D3", "starting_structure": "a measured one from the Crystallography Open Database"}, "values": {"lowest_optical_vibration_at_Γ_in_cm⁻¹": 63, "highest_vibration_at_Γ_without_the_longitudinal_shift_in_cm⁻¹": 210}, "notes_on_the_results": {"notes": ["Optical vibrations at Γ in cm⁻¹, each with the element that has the largest share of its kinetic energy: 63 (×3, 68% Se), 76 (×3, 68% Pd), 76 (×2, 56% Pd), 79 (71% Se), 130 (×3, 100% Se), 140 (×2, 100% Se), 145 (71% Pd), 147 (×3, 81% Pd), 158 (×3, 51% Se), 174 (×3, 100% Se), 177 (×2, 56% Se), 185 (100% Se), 185 (×3, 70% Se), 210 (×3, 100% Se).", "Each element's frequency in cm⁻¹, if one of its atoms moved in every primitive cell, all in step, with the other atoms held, as a root mean square over sites and directions: Pd 125 and Se 149. The root mean square of all the frequencies at Γ, with the three acoustic ones as zero, is 142 cm⁻¹."]}, "run_times": {"this_calculation": ["Our DFT code, PBE+D3 DFPT Γ-point phonons with their ground state (12 atoms, 360 k-points): 11 min on 16 vCPUs (AMD EPYC)."]}}